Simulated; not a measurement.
{"material": "GaS on GaTe", "family": "stacked monolayers of unlike semiconductors", "design": {"first": "GaTe", "second": "GaS"}, "what": "The band offsets of one monolayer on another. The barrier for an electron is the second sheet's conduction edge less the first's, and for a hole the first's valence edge less the second's. Where a sheet's two faces are of different elements, the one named last faces the other sheet. A polar sheet's free structure may be given either way up. No sheet's stability was tested. Structures are Cartesian, in Å.", "method": "Each free sheet is relaxed in r²SCAN+rVV10 within its structure type, after a rough relaxation in PBEsol. Its band edges against the vacuum are HSE06's, with r²SCAN's shift by spin–orbit coupling. A slightly strained common cell, relaxed in r²SCAN+rVV10, adds the dipole that joining makes. It stands for a twisted or incommensurate stack, on which the spacing and binding depend. The sheets' mixing of states and screening of each other are left out, as are excitons, and an alloy is one ordered cell. All is in VASP, without spin polarisation.", "check_against_measurements": {"summary": "No barrier for electrons was scored against a measurement in this family. Five between dichalcogenides of Mo, W or Pt were missed by 0.07 eV on average (Baranowski 2017, Li 2021, Catanzaro 2023, Zhao 2024, Zhang 2025). The one that was found for another sheet, from MoS₂ into BN, is converted from two measurements for holes that disagree (Xing 2020, Huberich 2026), and the calculation is 1.3 eV under their mean. The barrier for holes failed its check, mostly through doubtful measurements that it missed by up to 2.8 eV, as from WSe₂ into SnS₂ (Zribi 2019). It was 0.4 to 0.5 eV too small into BN from three dichalcogenides (Ulstrup 2019, Sushko 2020, Magorrian 2022), and 0.4 too large from MoSe₂ into PbI₂ (Xiao 2020). From WS₂ into GaS it is 0.97 eV, against 0.58 for stoichiometric GaS and 0.92 for a sulphur-poor film (Lu 2021). The least change below is a guess from those misses. No binding energy was checked.", "properties": {"barrier for electrons": {"bar": "unchecked", "least_change_taken_as_resolved": "0.6 eV"}}, "failed": {"barrier for holes": "an error in a change of 1.12 eV, against a bar of 0.35 and 1.07 for predicting no change, mostly through three doubtful measurements among nine"}}, "caution": "Some of these results are doubtful; see the notes after them.", "first": {"name": "GaTe", "formula": "GaTe", "structure_type": "like GaSe, with pairs of bonded cations", "edges_against_the_facing_vacuum_eV": {"r2SCAN": {"valence": -5.518, "conduction": -3.681}, "HSE06": {"valence": -5.756, "conduction": -3.521}, "HSE06_with_spin_orbit_shift": {"valence": -5.625, "conduction": -3.519}}, "edges_in_this_cell's_zone": ["0.13 Å⁻¹ from Γ", "M"], "gap_eV": 2.105, "least_direct_gap_eV": 2.52, "vacuum_rise_from_far_to_facing_side_eV": -0.0, "before_relaxing": {"symbols": ["Te", "Ga", "Ga", "Te"], "cell": [[4.004, 0.0, 0.0], [-2.002, 3.467566, 0.0], [0.0, 0.0, 18.819911]], "positions": [[0.0, 2.31171, 7.0], [0.0, 0.0, 8.189956], [0.0, 0.0, 10.629956], [0.0, 2.31171, 11.819911]]}, "relaxed": {"symbols": ["Te", "Ga", "Ga", "Te"], "cell": [[4.06497, 0.0, 0.0], [-2.032485, 3.520367, 0.0], [0.0, 0.0, 18.949462]], "positions": [[-0.0, 2.346911, 7.0], [-0.0, 0.0, 8.26209], [-0.0, 0.0, 10.687373], [-0.0, 2.346911, 11.949462]]}}, "second": {"name": "GaS", "formula": "GaS", "structure_type": "like GaSe, with pairs of bonded cations", "edges_against_the_facing_vacuum_eV": {"r2SCAN": {"valence": -6.477, "conduction": -3.628}, "HSE06": {"valence": -6.811, "conduction": -3.51}, "HSE06_with_spin_orbit_shift": {"valence": -6.807, "conduction": -3.509}}, "edges_in_this_cell's_zone": ["0.34 Å⁻¹ from Γ", "M"], "gap_eV": 3.297, "least_direct_gap_eV": 3.82, "vacuum_rise_from_far_to_facing_side_eV": 0.0, "before_relaxing": {"symbols": ["S", "Ga", "Ga", "S"], "cell": [[3.4958, 0.0, 0.0], [-1.7479, 3.027452, 0.0], [0.0, 0.0, 18.517846]], "positions": [[0.0, 2.018301, 7.0], [0.0, 0.0, 8.038923], [0.0, 0.0, 10.478923], [0.0, 2.018301, 11.517846]]}, "relaxed": {"symbols": ["S", "Ga", "Ga", "S"], "cell": [[3.574396, 0.0, 0.0], [-1.787198, 3.095518, 0.0], [0.0, 0.0, 18.595889]], "positions": [[-0.0, 2.063679, 7.0], [-0.0, 0.0, 8.078039], [-0.0, 0.0, 10.51785], [-0.0, 2.063679, 11.595889]]}}, "alignment": "type II, with electrons in GaS and holes in GaTe, 2.09 eV apart", "barriers_from_first_into_second_eV": {"electron": -0.018, "hole": 1.21}, "stack": {"principal_strains": [[0.0077, 0.0077], [-0.0075, -0.0075]], "spacing_A": 3.719, "rigid_binding_meV_per_A2": 11.88, "rise_of_second_sheet_by_the_dipole_eV": -0.028, "before_relaxing": {"symbols": ["Te", "Ga", "Ga", "Te", "Te", "Ga", "Ga", "Te", "Te", "Ga", "Ga", "Te", "S", "Ga", "Ga", "S", "S", "Ga", "Ga", "S", "S", "Ga", "Ga", "S", "S", "Ga", "Ga", "S"], "cell": [[7.094969, 0.0, 0.0], [-3.547485, 6.144423, 0.0], [0.0, 0.0, 27.037351]], "positions": [[2.364989, 4.096282, 7.0], [-0.0, 4.096282, 8.26209], [-0.0, 4.096282, 10.687373], [2.364989, 4.096282, 11.949462], [2.364989, 0.0, 7.0], [0.0, 0.0, 8.26209], [0.0, 0.0, 10.687373], [2.364989, 0.0, 11.949462], [-1.182495, 2.048141, 7.0], [3.547484, 2.048141, 8.26209], [3.547484, 2.048141, 10.687373], [-1.182495, 2.048141, 11.949462], [0.31, 2.218141, 20.037351], [-1.463742, 3.242212, 18.959312], [-1.463742, 3.242212, 16.519501], [0.31, 2.218141, 15.441462], [3.857485, 2.218141, 20.037351], [2.083742, 3.242212, 18.959312], [2.083742, 3.242212, 16.519501], [3.857485, 2.218141, 15.441462], [-1.463742, 5.290353, 20.037351], [0.31, 0.17, 18.959312], [0.31, 0.17, 16.519501], [-1.463742, 5.290353, 15.441462], [2.083742, 5.290353, 20.037351], [3.857484, 0.17, 18.959312], [3.857484, 0.17, 16.519501], [2.083742, 5.290353, 15.441462]]}, "relaxed": {"symbols": ["Te", "Ga", "Ga", "Te", "Te", "Ga", "Ga", "Te", "Te", "Ga", "Ga", "Te", "S", "Ga", "Ga", "S", "S", "Ga", "Ga", "S", "S", "Ga", "Ga", "S", "S", "Ga", "Ga", "S"], "cell": [[7.094969, 0.0, 0.0], [-3.547485, 6.144423, 0.0], [0.0, 0.0, 27.26712]], "positions": [[2.364576, 4.096009, 7.000181], [-0.000357, 4.095554, 8.251128], [-9.8e-05, 4.095174, 10.686657], [2.366337, 4.090616, 11.936384], [2.364556, -0.000674, 7.000445], [-0.000409, -0.000568, 8.252727], [-0.000587, -0.000292, 10.685364], [2.367129, 0.005148, 11.932538], [-1.182234, 2.047544, 7.0], [3.547551, 2.047695, 8.251708], [3.547455, 2.047794, 10.683251], [-1.186439, 2.047382, 11.938638], [0.310638, 2.217962, 20.266876], [-1.463697, 3.241715, 19.177914], [-1.464001, 3.241582, 16.743079], [0.314677, 2.21886, 15.652634], [3.857548, 2.217846, 20.26712], [2.084119, 3.243117, 19.177845], [2.0844, 3.243366, 16.742259], [3.856473, 2.218097, 15.648738], [-1.463485, 5.289511, 20.26619], [0.310058, 0.170875, 19.178146], [0.309682, 0.172057, 16.743929], [-1.464786, 5.285558, 15.660272], [2.083827, 5.290261, 20.266609], [3.857117, 0.170931, 19.178013], [3.857455, 0.172547, 16.74346], [2.082366, 5.29485, 15.656089]]}}, "notes_on_the_results": {"warnings": ["One barrier is too near zero for this method to settle the type of alignment."]}, "run_times": ["r²SCAN+rVV10 relaxation of a free sheet in VASP, on 8×8 k-points (4 atoms): 214 s on 16 vCPUs (AMD EPYC).", "r²SCAN and HSE06 bands of a free sheet in VASP, on 12×12 k-points (4 atoms): 243 s on 16 vCPUs (AMD EPYC).", "r²SCAN bands of a free sheet with spin–orbit coupling in VASP, on 24×24 k-points (4 atoms): 736 s on 16 vCPUs (AMD EPYC).", "r²SCAN+rVV10 relaxation of a free sheet in VASP, on 9×9 k-points (4 atoms): 364 s on 16 vCPUs (AMD EPYC).", "r²SCAN and HSE06 bands of a free sheet in VASP, on 18×18 k-points (4 atoms): 616 s on 16 vCPUs (AMD EPYC).", "r²SCAN bands of a free sheet with spin–orbit coupling in VASP, on 36×36 k-points (4 atoms): 1,015 s on 16 vCPUs (AMD EPYC).", "r²SCAN+rVV10 search for the stack's spacing in VASP, on 3×3 k-points (28 atoms): 1,710 s on 16 vCPUs (AMD EPYC).", "r²SCAN+rVV10 relaxation of the stack in VASP, on 3×3 k-points (28 atoms): 733 s on 16 vCPUs (AMD EPYC).", "r²SCAN+rVV10 energy and dipole of the stack in VASP, on 3×3 k-points (28 atoms): 328 s on 16 vCPUs (Intel Xeon).", "r²SCAN+rVV10 energy and dipole of the stack's lower sheet in VASP, on 3×3 k-points (12 atoms): 303 s on 16 vCPUs (AMD EPYC).", "r²SCAN+rVV10 energy and dipole of the stack's upper sheet in VASP, on 3×3 k-points (16 atoms): 303 s on 16 vCPUs (AMD EPYC)."]}